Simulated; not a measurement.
{"formula": "MgZnSnF6", "space_group": "P312", "property": "surface energy and band edges", "of": {"face": "(1 0 -1 0)", "terminations": ["half a plane of SnF2, with Mg at 1.51 Å beneath it as cut", "half a plane of SnF2, with Zn at 1.55 Å beneath it as cut"]}, "method": {"name": "r²SCAN on a slab, with HSE06 for the band edges that are marked so", "program": "dft", "known_error": "In our tests on ten faces, ionisation energies were on average 0.4 eV off in HSE06 and 0.8 in r²SCAN, and up to 1.1 and 1.7 too low (MgO), and seven faces' affinities 0.3 and 0.4 eV off on average, and up to 0.9 and 1.2; the surface energy is untested."}, "notes": ["The cut leaves half of one plane on each side, and a face that ends in a whole plane can have very different values.", "The cut breaks 7.4 Sn–F (2.42 Å), 3.7 Mg–F (1.99 Å) and 3.7 Zn–F (2.03 Å) bonds per nm², for the two new faces together.", "The slab's two sides differ, so its energy and stress are their means, and any pair of numbers is in the order of the terminations.", "The slab is bare and stoichiometric. A learned potential (PET-OMat) chose its cut and starting positions, from which r²SCAN relaxed it, with its middle held. A reconstruction may have been missed.", "The values leave out spin–orbit coupling.", "The remaining notes are on the crystal's structure and ground state.", "The gap of a halide in r²SCAN is typically 25 to 35% too narrow, by our tests."], "caution": "Some of these results are doubtful; see the notes after them.", "values": {"mean_surface_energy_J_per_m2": 0.47, "ionisation_energy_eV": [6.3, 6.27], "electron_affinity_eV": [2.24, 2.22], "ionisation_energy_hse06_eV": [6.84, 6.78], "electron_affinity_hse06_eV": [1.87, 1.82], "mean_tensile_surface_stress_averaged_over_directions_N_per_m": 0.2, "outer_atoms_move_out_from_slab_middle_A": [{"Sn": 0.1, "F": -0.23}, {"Sn": -0.01, "F": -0.28}]}, "structure": {"cell": {"a": 5.294, "c": 5.104}, "sites": [["Mg", "1a", 0, 0, 0], ["Zn", "1c", "1/3", "2/3", 0], ["Sn", "1f", "2/3", "1/3", 0.5], ["F", "6l", 0.0284, 0.3273, 0.2137]], "relaxed_in": "r²SCAN", "starting_structure": "a calculated one from the Alexandria database", "slab": {"atoms": 90, "thickness_A": 22.9, "surface_cell": {"a": 5.29, "b": 10.21, "gamma": 90.0}}}, "ground_state": {"method": "r²SCAN", "program": "dft", "energy_above_hull_meV_per_atom": 58, "magnetic_order": "none"}, "notes_on_the_results": {"notes": ["The surface stress isn't converged with thickness: a thinner slab gives 0.4 N/m.", "Another cut of this face gives 0.44 J/m², as the mean of its two sides."]}, "run_times": {"this_property": ["The learned potential PET-OMat, first guess at the structure, which DFT may not use (9 atoms): 12 s on 4 vCPUs (Intel Xeon).", "The learned potential PET-OMat, screening and relaxations of candidate slabs, 3 runs (at most 128 atoms): from 84 s (1 face) to 9.0 min (12 faces) on 16 vCPUs (AMD EPYC), summing to 12 min.", "r²SCAN single point, 10 runs (cell with vacuum): from 15 s (45 atoms, 16 k-points) to 46 s (90 atoms, 8 k-points) on 16 vCPUs (Intel Xeon), summing to 4.8 min.", "r²SCAN single point, 7 runs: from 13 s (9 atoms, 96 k-points) to 72 s (27 atoms, 16 k-points, cell with vacuum) on 4 vCPUs (Intel Xeon), summing to 4.2 min.", "r²SCAN relaxation in a fixed cell, 7 runs (cell with vacuum): from 23 s (27 atoms, 16 k-points, 6 steps) to 3.0 min (54 atoms, 8 k-points, 11 steps) on 16 vCPUs (Intel Xeon), summing to 7.7 min.", "r²SCAN single point with band energies, 3 runs (cell with vacuum): from 55 s (45 atoms, 16 k-points, bands at 38 k-points) to 1.9 min (90 atoms, 8 k-points, bands at 22 k-points) on 16 vCPUs (Intel Xeon), summing to 3.9 min.", "r²SCAN single point with band energies (9 atoms, 4×4×4 k-mesh, bands at 1 k-point): 11 s on 4 vCPUs (Intel Xeon).", "HSE06 single point with band energies (9 atoms, 4×4×4 k-mesh, bands at 2 k-points): 20 s on 16 vCPUs (AMD EPYC).", "HSE06 single point, 3 runs (cell with vacuum): from 25 s (27 atoms, 9 k-points) to 2.8 min (54 atoms, 6 k-points) on 16 vCPUs (Intel Xeon), summing to 4.0 min.", "Together these used 9.0 vCPU-hours.", "These runs were for 4 cuts of its faces together."]}}